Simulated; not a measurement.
{"formula": "Sr2Zn3O5", "space_group": "Immm", "property": "electronic permittivity and Born charges", "method": {"name": "HSE06 perturbation theory, with the ions held, on the structure from r²SCAN", "program": "dft", "known_error": "In our tests of HSE06 on 19 crystals without moments, the electronic permittivity was typically 2% from the measured one, and at worst 35% too low."}, "notes": ["Those differ slightly, which adds to the error of any difference between the runs, and can by itself fail a check.", "The indices and the reflectance, at normal incidence, hold well below the gap and above the vibrations, and the polarisability is by Clausius and Mossotti's relation. A single permittivity is a mean over directions, and the single index and the reflectance follow from the mean electronic permittivity. The principal indices are listed lowest first, and the birefringence is their spread.", "Tensors have x along a and y in the plane of a and b, and a Born tensor is that of the atom at its site's listed position, with a row for each direction of the field. An element's sites are numbered in the structure's order.", "The structure's stability wasn't tested in HSE06.", "The remaining notes are on the crystal's structure and ground state.", "The gap of an oxide of Zn, Cd, In or tetravalent Sn in r²SCAN is often half the real one."], "caution": "Some of these results are doubtful; see the notes after them.", "values": {"electronic_permittivity": 3.94, "refractive_index": 1.98, "principal_refractive_indices": [1.935, 2.001, 2.015], "birefringence": 0.08, "reflectance_below_the_gap": 0.109, "electronic_polarisability_Å3_per_formula_unit": 15.3, "electronic_permittivity_tensor": [[3.75, 0, 0], [0, 4.0, 0], [0, 0, 4.06]], "born_charges_e": [{"site": "Sr", "mean": 2.51, "tensor": [[2.75, 0, 0], [0, 2.32, 0], [0, 0, 2.46]]}, {"site": "Zn1", "mean": 2.04, "tensor": [[0.77, 0, 0], [0, 2.78, 0], [0, 0, 2.56]]}, {"site": "Zn2", "mean": 2.17, "tensor": [[1.96, 0, 0], [0, 2.38, 0], [0, 0, 2.18]]}, {"site": "O1", "mean": -2.31, "tensor": [[-1.95, 0, 0], [0, -2.77, 0], [0, 0, -2.21]]}, {"site": "O2", "mean": -2.22, "tensor": [[-1.74, 0, 0], [0, -2.17, 0], [0, 0, -2.76]]}, {"site": "O3", "mean": -2.32, "tensor": [[-2.38, 0, 0], [0, -2.53, 0], [0, 0, -2.06]]}]}, "structure": {"cell": {"a": 3.361, "b": 4.2, "c": 18.297}, "sites": [["Sr", "4i", 0, 0, 0.3932], ["Zn", "2a", 0, 0, 0], ["Zn", "4i", 0, 0, 0.2146], ["O", "2d", 0.5, 0, 0.5], ["O", "4i", 0, 0, 0.1061], ["O", "4j", 0.5, 0, 0.2777]], "relaxed_in": "r²SCAN", "starting_structure": "a calculated one from the Open Quantum Materials Database"}, "ground_state": {"method": "r²SCAN", "program": "dft", "energy_above_hull_meV_per_atom": 82, "magnetic_order": "none"}, "notes_on_the_results": {"notes": ["The field's k-mesh was a little too coarse. So HSE06's response is corrected by two thirds of the change that r²SCAN shows from that mesh to a converged one, since HSE06's electronic permittivity changed by about that share in our tests. Uncorrected, the mean electronic permittivity is 3.91.", "Where the gap without exact exchange is narrow or closed, as it is here, HSE06's electronic permittivity can be far off."]}, "run_times": {"this_property": ["HSE06 single point (10 atoms, 48 k-points): 15 s on 16 vCPUs (AMD EPYC).", "HSE06 DFPT permittivity and Born charges with their ground state (10 atoms, 48 k-points): 98 min on 16 vCPUs (AMD EPYC).", "r²SCAN DFPT permittivity and Born charges with their ground state (10 atoms, 48 k-points): 94 s on 4 vCPUs (AMD EPYC).", "r²SCAN DFPT permittivity and Born charges with their ground state (10 atoms, 128 k-points, further k-points of its own for the field's response): 34 s on 16 vCPUs (AMD EPYC).", "Together these used 26 vCPU-hours."]}}